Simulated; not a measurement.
{"material": "amorphous SiO₂/largely crystalline HfO₂ with an oxide layer of 75% Ba and 25% Sr", "family": "dipole layers between amorphous silica and largely crystalline hafnia", "design": {"dopant": "Sr", "codopant": "Ba", "share": 75}, "added_cations_1e14_per_cm2": {"Ba": 5.44, "Sr": 1.81}, "method": "Learned potentials made this structure. NEP89 quenched the two films, and PET-MAD relaxed them, and then, with every mass set to 25 u, melted the middle of the stack at 5000 K, held it at 3200 K for 4.5 ps, cooled it to 1400 K in 9 ps and then to 100 K, and relaxed it. r²SCAN at 500 eV (PAW, Γ point, dipole correction) then relaxed it for up to 12 steps, towards 0.12 eV/Å. Atoms tagged 0 stayed where the potentials put them, and those tagged 2 moved as one body. The undoped stacks' and crystalline oxides' values were calculated beforehand in the DFT code, with the same PAW files. A threshold shift is the vacuum step of a blank, which is the same stack with a layer of HfO₂, less this stack's.", "check_against_measurements": "This method missed its check: for six elements, differences between mean shifts were 0.32 V off, where 0.25 was allowed and predicting no change gives 0.44. That supports a large change's direction, and not its size. The other quantities are unchecked. No measured shift was compared for Ba. Measured with Sr alone, in other stacks: the most negative of five caps of unknown dose (Kirsch et al., Applied Physics Letters, 2008), whose shifts were 0.25 to 0.6 V in size (Sivasubramani et al., VLSI Symposium 2007).", "limits": "There is no silicon channel, gate metal or fixed charge, and the layer was put at the interface by hand. The potentials have no explicit long-range electrostatics. PET-MAD's energies favour large dipoles more than r²SCAN's do, so it probably exaggerates differences between layers. The slab's free faces can set its gap. The melt's height is fixed by an assumed volume for each oxide, which the added thickness mostly repeats.", "note": "This is one small glass. Its step scatters from glass to glass by 0.6 to 1.2 V, depending on the layer, so only the mean of many is a prediction. A state's shares are as the DFT code divides it among the atoms, and another division would give other shares.", "zero_of_the_shifts": "The blank only adds HfO₂ to HfO₂, which should shift nothing, yet its vacuum step lies 0.26 ± 0.05 V from that of the stack with no layer, for an unknown cause. So the zero of these shifts is unsure by about that much, and those from the blank were mostly more negative than the measured ones.", "threshold_shift_of_all_cells_V": {"mean": -1.369, "standard_error": 0.078, "cells": 128, "mean_from_the_stack_with_no_layer": -1.104}, "r2SCAN": {"vacuum_step_hafnia_less_silica_eV": -0.791, "slab_gap_eV": 4.39, "highest_filled_state_shares": {"O": 0.95, "Si": 0.0, "Hf": 0.04, "Ba": 0.0, "Sr": 0.0}, "lowest_empty_state_shares": {"O": 0.43, "Si": 0.0, "Hf": 0.55, "Ba": 0.01, "Sr": 0.0}, "threshold_shift_V": -1.066, "largest_force_left_eV_per_angstrom": 1.126, "dopants": {"Ba": {"effective_coordination_number": 5.15, "oxygen_bond_angstrom": 2.707, "share_of_its_oxygens_on_Si": 0.4, "share_of_its_oxygens_on_Hf": 0.64}, "Sr": {"effective_coordination_number": 5.32, "oxygen_bond_angstrom": 2.464, "share_of_its_oxygens_on_Si": 0.6, "share_of_its_oxygens_on_Hf": 0.4}}, "Si_O_Si_bridges": 44, "oxygens_on_one_Si": 8, "O_O_bonds": 0}, "structure_from_the_learned_potentials": {"cell_angstrom": [10.5, 10.5, 30.0], "elements": "O O Si O Si O O O O O Si Si O O O O O O O Si O O Si O O O O O Si O O O O Si O Si O Si O O Si O O O Si O O O Si O Si Si Si Si Si O O O O O O O O O Si Si Si Si O Si O Si Hf O O O Hf Hf O O O O O O Hf Hf O O O O O O O O O O O O O O O Hf Hf O O Hf Hf O O Hf Hf O O O Hf O O Hf Hf Hf O Hf O O O O O Hf O O Hf Hf O Hf O O O O Hf Hf O O Hf Hf Ba O Ba Sr O Sr O O Ba O Ba O Ba Ba O O", "tags": "0001001101111000001110110011010100000101011001001011111111001111100000001122122121212221211112212222221121111222212211221121211222112111121211121111111111111111", "positions_angstrom": [[3.497, 2.172, 6.445], [4.709, 10.22, 8.772], [0.591, 2.062, 8.807], [7.447, 2.572, 9.636], [2.102, 1.363, 6.455], [1.678, 7.81, 5.347], [0.816, 1.986, 10.389], [3.837, 4.94, 13.011], [9.574, 1.588, 8.463], [8.734, 0.353, 10.572], [6.723, 3.993, 9.96], [8.931, 5.304, 11.734], [5.362, 3.819, 10.9], [1.025, 2.388, 5.79], [9.637, 4.157, 6.538], [4.038, 8.484, 5.999], [7.383, 0.137, 8.414], [5.687, 0.768, 6.605], [4.832, 8.19, 10.845], [4.008, 4.538, 11.426], [9.801, 6.242, 10.676], [10.448, 8.305, 9.08], [4.624, 1.002, 9.769], [9.733, 4.093, 12.297], [1.365, 6.654, 7.728], [8.922, 6.267, 8.159], [8.18, 8.221, 10.151], [2.352, 7.927, 10.012], [2.509, 8.99, 6.105], [9.773, 9.048, 12.226], [2.26, 10.498, 5.58], [3.169, 1.007, 10.475], [4.19, 7.248, 8.376], [8.236, 1.189, 9.282], [9.948, 6.637, 5.812], [6.011, 10.142, 7.746], [7.526, 5.428, 6.118], [3.871, 7.292, 9.931], [5.747, 3.474, 6.52], [4.819, 9.696, 12.954], [4.978, 2.168, 7.06], [8.397, 6.271, 12.969], [2.75, 3.557, 11.169], [4.911, 2.234, 8.703], [9.001, 5.64, 6.667], [7.612, 7.895, 14.838], [5.216, 6.1, 6.48], [1.629, 1.094, 8.004], [2.183, 2.058, 11.257], [0.963, 3.523, 8.167], [4.87, 8.14, 12.479], [9.277, 7.204, 9.478], [6.031, 0.248, 12.458], [3.102, 6.236, 13.878], [7.128, 6.62, 14.004], [3.781, 5.812, 10.493], [5.908, 7.059, 12.989], [3.746, 6.342, 15.319], [6.573, 4.87, 8.573], [2.074, 9.091, 7.658], [7.184, 9.622, 12.193], [5.663, 0.897, 10.992], [1.914, 1.582, 12.744], [6.282, 1.267, 13.623], [8.52, 9.394, 11.288], [6.244, 4.941, 6.966], [4.938, 7.596, 7.008], [1.471, 7.997, 8.653], [6.199, 8.6, 7.28], [1.042, 6.544, 6.129], [1.518, 5.007, 5.845], [0.704, 3.779, 6.565], [9.593, 8.231, 20.673], [4.495, 4.857, 20.955], [6.359, 6.498, 22.837], [9.859, 3.976, 22.648], [5.982, 3.566, 20.512], [8.108, 5.383, 23.13], [8.104, 9.262, 24.583], [8.083, 5.225, 21.073], [6.358, 3.974, 22.646], [9.635, 1.35, 18.293], [2.858, 6.498, 22.839], [2.816, 0.018, 18.782], [4.608, 5.384, 23.13], [1.107, 0.136, 23.115], [8.111, 6.823, 24.65], [8.338, 10.487, 20.981], [9.857, 1.255, 22.829], [6.513, 1.552, 19.455], [1.216, 8.025, 20.967], [10.233, 9.438, 19.273], [10.112, 6.601, 19.494], [4.606, 9.263, 24.587], [4.608, 6.823, 24.653], [1.169, 5.185, 21.09], [6.355, 9.226, 22.634], [4.606, 4.009, 24.599], [9.858, 6.501, 22.828], [4.606, 1.568, 24.644], [9.858, 9.229, 22.632], [6.359, 7.973, 24.22], [1.842, 6.618, 19.706], [4.634, 10.269, 20.928], [2.858, 9.224, 22.633], [0.54, 5.074, 17.317], [9.73, 4.418, 20.439], [1.158, 0.187, 21.07], [5.718, 9.732, 18.415], [1.107, 5.384, 23.128], [9.858, 7.971, 24.215], [1.109, 4.01, 24.6], [1.107, 1.567, 24.646], [0.833, 2.698, 20.339], [2.858, 7.972, 24.22], [2.857, 1.25, 22.828], [9.496, 4.218, 18.343], [4.616, 0.961, 18.604], [9.858, 2.717, 24.228], [6.357, 2.716, 24.226], [1.532, 6.984, 17.756], [10.003, 1.069, 20.207], [8.106, 4.009, 24.602], [6.656, 4.165, 18.811], [2.856, 3.974, 22.644], [3.417, 7.818, 19.555], [3.396, 7.614, 12.962], [4.606, 0.134, 23.114], [1.103, 6.822, 24.65], [6.357, 1.251, 22.832], [8.007, 2.618, 18.288], [2.6, 3.639, 20.517], [8.107, 1.567, 24.648], [2.727, 9.46, 20.516], [4.177, 2.527, 19.946], [2.113, 4.671, 18.827], [4.218, 1.489, 16.813], [1.106, 9.262, 24.586], [10.29, 8.331, 17.49], [8.107, 0.137, 23.114], [7.374, 2.248, 16.534], [7.621, 8.072, 20.19], [6.568, 9.722, 20.266], [2.858, 2.716, 24.224], [7.428, 6.385, 17.42], [9.884, 6.467, 16.477], [7.154, 10.268, 15.847], [10.043, 7.585, 14.258], [1.506, 6.12, 13.802], [0.995, 3.775, 13.633], [8.674, 2.68, 20.424], [0.962, 3.716, 16.048], [3.505, 8.295, 16.893], [8.444, 8.706, 17.293], [1.686, 9.554, 12.137], [0.746, 9.293, 16.075], [1.411, 1.284, 16.856], [5.484, 3.253, 15.087], [7.606, 4.93, 10.888], [6.771, 5.408, 14.973]]}, "structure_after_r2SCAN": {"cell_angstrom": [10.5, 10.5, 30.0], "elements": "O O Si O Si O O O O O Si Si O O O O O O O Si O O Si O O O O O Si O O O O Si O Si O Si O O Si O O O Si O O O Si O Si Si Si Si Si O O O O O O O O O Si Si Si Si O Si O Si Hf O O O Hf Hf O O O O O O Hf Hf O O O O O O O O O O O O O O O Hf Hf O O Hf Hf O O Hf Hf O O O Hf O O Hf Hf Hf O Hf O O O O O Hf O O Hf Hf O Hf O O O O Hf Hf O O Hf Hf Ba O Ba Sr O Sr O O Ba O Ba O Ba Ba O O", "tags": "0001001101111000001110110011010100000101011001001011111111001111100000001122122121212221211112212222221121111222212211221121211222112111121211121111111111111111", "positions_angstrom": [[3.497, 2.172, 6.445], [4.709, 10.22, 8.772], [0.591, 2.062, 8.807], [7.486, 2.6, 9.632], [2.102, 1.363, 6.455], [1.678, 7.81, 5.347], [0.816, 1.954, 10.39], [4.081, 4.902, 12.853], [9.574, 1.588, 8.463], [8.734, 0.378, 10.581], [6.684, 3.973, 9.935], [8.836, 5.266, 11.722], [5.324, 3.704, 10.811], [1.025, 2.388, 5.79], [9.637, 4.157, 6.538], [4.038, 8.484, 5.999], [7.383, 0.137, 8.414], [5.687, 0.768, 6.605], [4.906, 8.014, 10.854], [3.993, 4.473, 11.308], [9.736, 6.201, 10.7], [10.448, 8.305, 9.08], [4.633, 1.003, 9.769], [9.534, 4.027, 12.314], [1.365, 6.654, 7.728], [8.922, 6.267, 8.159], [8.214, 8.221, 10.154], [2.355, 7.943, 10.035], [2.509, 8.99, 6.105], [9.876, 9.106, 12.198], [2.26, 10.498, 5.58], [3.23, 1.009, 10.583], [4.19, 7.248, 8.376], [8.236, 1.189, 9.282], [9.948, 6.637, 5.812], [6.011, 10.142, 7.746], [7.526, 5.428, 6.118], [3.842, 7.247, 9.924], [5.747, 3.474, 6.52], [4.861, 9.688, 12.856], [4.978, 2.168, 7.06], [8.378, 6.21, 13.031], [2.711, 3.544, 11.142], [4.911, 2.234, 8.703], [9.001, 5.64, 6.667], [7.91, 8.169, 14.751], [5.216, 6.1, 6.48], [1.629, 1.094, 8.004], [2.164, 2.051, 11.279], [0.963, 3.523, 8.167], [4.902, 8.098, 12.471], [9.291, 7.193, 9.478], [6.12, 0.198, 12.35], [3.146, 5.999, 13.7], [7.298, 6.867, 14.092], [3.718, 5.725, 10.361], [5.975, 7.196, 13.195], [3.739, 6.082, 15.192], [6.573, 4.87, 8.573], [2.074, 9.091, 7.658], [7.258, 9.551, 12.164], [5.762, 0.842, 10.897], [1.903, 1.64, 12.792], [6.546, 1.249, 13.443], [8.618, 9.398, 11.256], [6.244, 4.941, 6.966], [4.938, 7.596, 7.008], [1.471, 7.997, 8.653], [6.199, 8.6, 7.28], [1.042, 6.544, 6.129], [1.518, 5.007, 5.845], [0.704, 3.779, 6.565], [11.416, 8.41, 20.036], [6.351, 4.985, 20.35], [8.139, 6.59, 22.235], [11.639, 4.067, 22.045], [7.937, 3.77, 19.9], [9.889, 5.475, 22.527], [9.885, 9.354, 23.981], [9.693, 5.204, 20.423], [8.139, 4.066, 22.043], [11.499, 1.542, 17.622], [4.639, 6.59, 22.236], [4.636, 0.124, 18.178], [6.388, 5.476, 22.527], [2.887, 0.228, 22.513], [9.892, 6.915, 24.047], [10.162, 10.614, 20.386], [11.638, 1.347, 22.227], [8.373, 1.683, 18.741], [2.972, 8.194, 20.325], [11.801, 9.498, 18.453], [11.746, 6.595, 19.184], [6.386, 9.355, 23.985], [6.389, 6.914, 24.05], [3.004, 5.282, 20.497], [8.136, 9.318, 22.031], [6.387, 4.101, 23.996], [11.639, 6.593, 22.225], [6.387, 1.659, 24.042], [11.639, 9.321, 22.029], [8.14, 8.065, 23.618], [3.617, 6.738, 19.134], [6.416, 10.425, 20.342], [4.639, 9.316, 22.031], [2.277, 5.299, 16.663], [11.528, 4.562, 19.845], [2.869, 0.247, 20.424], [7.582, 9.814, 17.916], [2.888, 5.475, 22.526], [11.639, 8.063, 23.612], [2.889, 4.102, 23.998], [2.888, 1.659, 24.044], [2.657, 2.836, 19.714], [4.639, 8.064, 23.618], [4.638, 1.342, 22.226], [11.27, 4.384, 17.804], [6.449, 1.068, 18.096], [11.639, 2.809, 23.625], [8.138, 2.808, 23.623], [3.09, 7.274, 17.335], [11.8, 1.25, 19.531], [9.887, 4.101, 23.999], [8.479, 4.311, 18.12], [4.637, 4.066, 22.042], [5.22, 7.887, 19.014], [3.468, 7.493, 12.959], [6.387, 0.226, 22.511], [2.884, 6.914, 24.047], [8.138, 1.342, 22.229], [9.88, 2.828, 17.536], [4.446, 3.772, 19.884], [9.888, 1.659, 24.046], [4.516, 9.577, 19.884], [6.0, 2.633, 19.374], [3.932, 4.856, 18.189], [6.145, 1.7, 16.324], [2.887, 9.354, 23.984], [12.104, 8.619, 16.593], [9.888, 0.229, 22.512], [9.416, 2.659, 15.664], [9.389, 8.211, 19.606], [8.366, 9.896, 19.757], [4.638, 2.808, 23.621], [9.076, 6.724, 17.498], [11.398, 6.666, 16.095], [8.442, 10.69, 15.049], [10.233, 7.421, 13.976], [1.584, 5.791, 13.522], [0.639, 3.484, 13.888], [10.464, 2.796, 19.77], [2.336, 3.687, 15.621], [5.256, 8.134, 16.229], [10.453, 9.165, 15.658], [1.936, 9.647, 12.788], [2.84, 9.46, 15.348], [3.276, 1.438, 16.139], [6.684, 3.491, 14.64], [7.49, 4.943, 10.917], [6.952, 5.915, 15.319]]}, "run_times": ["melt and quench of 2 cells with the learned potential PET-MAD, 64 runs (160 atoms): 3,698 to 8,943 s each on 4 vCPUs (AMD EPYC, Intel Xeon).", "r²SCAN relaxation, 128 runs (160 atoms): 133 to 767 s each on 16 vCPUs (AMD EPYC, Intel Xeon).", "HSE06 single point, 4 runs (160 atoms): 456 to 1,087 s each on 16 vCPUs (AMD EPYC, Intel Xeon)."]}